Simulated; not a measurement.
{"formula": "Ge2As2O7", "space_group": "P-1", "property": "electric field gradients and quadrupole couplings", "method": {"name": "r²SCAN", "program": "dft", "known_error": "In our tests on 74 crystals, 83 quadrupole couplings of various elements lay typically 10% from the measured ones, and within 25% four times in five, though small ones can be far off."}, "notes": ["The gradients are for atoms at rest. Vzz is the tensor's principal value of largest size. A coupling is the size of eQVzz/h, for the isotope's tabulated quadrupole moment Q (Stone, IAEA, INDC(NDS)-0833, 2021). A site's number counts its element's sites in the structure's order.", "The remaining notes are on the crystal's structure and ground state.", "The gap in r²SCAN is typically 20 to 30% too narrow, by our tests."], "caution": "Some of these results are doubtful; see the notes after them.", "values": {"sites": {"Ge1": {"Vzz_1e21_V_per_m2": 2.94, "asymmetry": 0.35, "isotope": "73Ge", "quadrupole_coupling_size_MHz": 13.9, "highest_NQR_line_MHz": 2.3}, "Ge2": {"Vzz_1e21_V_per_m2": -2.9, "asymmetry": 0.63, "isotope": "73Ge", "quadrupole_coupling_size_MHz": 13.7, "highest_NQR_line_MHz": 2.21}, "Ge3": {"Vzz_1e21_V_per_m2": 5.15, "asymmetry": 0.53, "isotope": "73Ge", "quadrupole_coupling_size_MHz": 24.4, "highest_NQR_line_MHz": 3.98}, "Ge4": {"Vzz_1e21_V_per_m2": 2.94, "asymmetry": 0.26, "isotope": "73Ge", "quadrupole_coupling_size_MHz": 13.9, "highest_NQR_line_MHz": 2.31}, "As1": {"Vzz_1e21_V_per_m2": -25.7, "asymmetry": 0.3, "Vzz_axis": "at 57° to its shortest bond (to O)", "isotope": "75As", "quadrupole_coupling_size_MHz": 194, "highest_NQR_line_MHz": 98.3}, "As2": {"Vzz_1e21_V_per_m2": -27.1, "asymmetry": 0.23, "Vzz_axis": "at 60° to its shortest bond (to O)", "isotope": "75As", "quadrupole_coupling_size_MHz": 204, "highest_NQR_line_MHz": 103}, "As3": {"Vzz_1e21_V_per_m2": -26.7, "asymmetry": 0.22, "Vzz_axis": "at 57° to its shortest bond (to O)", "isotope": "75As", "quadrupole_coupling_size_MHz": 201, "highest_NQR_line_MHz": 101}, "As4": {"Vzz_1e21_V_per_m2": -26.1, "asymmetry": 0.2, "Vzz_axis": "at 54° to its shortest bond (to O)", "isotope": "75As", "quadrupole_coupling_size_MHz": 196, "highest_NQR_line_MHz": 98.9}, "O1": {"Vzz_1e21_V_per_m2": 12.2, "asymmetry": 0.55, "isotope": "17O", "quadrupole_coupling_size_MHz": 7.53, "highest_NQR_line_MHz": 2.15}, "O2": {"Vzz_1e21_V_per_m2": 11.9, "asymmetry": 0.36, "isotope": "17O", "quadrupole_coupling_size_MHz": 7.38, "highest_NQR_line_MHz": 2.16}, "O3": {"Vzz_1e21_V_per_m2": 11.3, "asymmetry": 0.88, "isotope": "17O", "quadrupole_coupling_size_MHz": 7.02, "highest_NQR_line_MHz": 1.89}, "O4": {"Vzz_1e21_V_per_m2": 14.2, "asymmetry": 0.27, "isotope": "17O", "quadrupole_coupling_size_MHz": 8.77, "highest_NQR_line_MHz": 2.59}, "O5": {"Vzz_1e21_V_per_m2": 12.1, "asymmetry": 0.64, "isotope": "17O", "quadrupole_coupling_size_MHz": 7.48, "highest_NQR_line_MHz": 2.1}, "O6": {"Vzz_1e21_V_per_m2": 11.3, "asymmetry": 0.54, "isotope": "17O", "quadrupole_coupling_size_MHz": 7.01, "highest_NQR_line_MHz": 2.0}, "O7": {"Vzz_1e21_V_per_m2": 11.9, "asymmetry": 0.7, "isotope": "17O", "quadrupole_coupling_size_MHz": 7.39, "highest_NQR_line_MHz": 2.05}, "O8": {"Vzz_1e21_V_per_m2": 11.0, "asymmetry": 0.69, "isotope": "17O", "quadrupole_coupling_size_MHz": 6.81, "highest_NQR_line_MHz": 1.89}, "O9": {"Vzz_1e21_V_per_m2": 13.1, "asymmetry": 0.63, "isotope": "17O", "quadrupole_coupling_size_MHz": 8.1, "highest_NQR_line_MHz": 2.28}, "O10": {"Vzz_1e21_V_per_m2": 12.4, "asymmetry": 0.72, "isotope": "17O", "quadrupole_coupling_size_MHz": 7.71, "highest_NQR_line_MHz": 2.14}, "O11": {"Vzz_1e21_V_per_m2": 12.2, "asymmetry": 0.61, "isotope": "17O", "quadrupole_coupling_size_MHz": 7.58, "highest_NQR_line_MHz": 2.14}, "O12": {"Vzz_1e21_V_per_m2": 11.3, "asymmetry": 0.74, "isotope": "17O", "quadrupole_coupling_size_MHz": 7.01, "highest_NQR_line_MHz": 1.94}, "O13": {"Vzz_1e21_V_per_m2": 13.5, "asymmetry": 0.4, "isotope": "17O", "quadrupole_coupling_size_MHz": 8.34, "highest_NQR_line_MHz": 2.43}, "O14": {"Vzz_1e21_V_per_m2": 12.6, "asymmetry": 0.57, "isotope": "17O", "quadrupole_coupling_size_MHz": 7.82, "highest_NQR_line_MHz": 2.22}}}, "structure": {"cell": {"a": 7.175, "b": 7.501, "c": 13.35, "alpha": 86.63, "beta": 99.2, "gamma": 98.73}, "sites": [["Ge", "2i", 0.0636, 0.0445, 0.3675], ["Ge", "2i", 0.2546, 0.6847, 0.901], ["Ge", "2i", 0.3032, 0.5272, 0.7064], ["Ge", "2i", 0.3305, 0.8867, 0.1051], ["As", "2i", 0.0798, 0.2866, 0.8554], ["As", "2i", 0.0989, 0.6983, 0.5029], ["As", "2i", 0.1827, 0.2366, 0.1662], ["As", "2i", 0.4071, 0.1257, 0.6771], ["O", "2i", 0.0588, 0.2568, 0.4138], ["O", "2i", 0.0728, 0.812, 0.8518], ["O", "2i", 0.0814, 0.4317, 0.7408], ["O", "2i", 0.1527, 0.0924, 0.6727], ["O", "2i", 0.168, 0.4654, 0.9429], ["O", "2i", 0.1685, 0.7082, 0.1473], ["O", "2i", 0.2084, 0.0751, 0.2726], ["O", "2i", 0.1867, 0.9253, 0.4689], ["O", "2i", 0.2196, 0.0809, 0.0773], ["O", "2i", 0.2956, 0.6749, 0.5994], ["O", "2i", 0.4, 0.8088, -0.0026], ["O", "2i", 0.4041, 0.6647, 0.81], ["O", "2i", 0.4418, 0.3669, 0.6827], ["O", "2i", 0.4549, 0.0792, 0.8107]], "relaxed_in": "r²SCAN", "starting_structure": "a calculated one from the Materials Project"}, "ground_state": {"method": "r²SCAN", "program": "dft", "energy_above_hull_meV_per_atom": 76, "magnetic_order": "none"}, "notes_on_the_results": {"notes": ["By Löwdin's projections, As2's p orbital along the axis of Vzz holds 0.97 electrons, and the two across it 0.56 each on average; As3's p orbital along the axis of Vzz holds 0.93 electrons, and the two across it 0.54 each on average; As4's p orbital along the axis of Vzz holds 0.93 electrons, and the two across it 0.54 each on average. These counts move charge from anions to cations, so they compare only between sites with like neighbours, and to about 0.03 electron. In our tests such counts followed large changes of a gradient, but not always those of about 10%.", "Where the asymmetry is near 1, Vzz's sign and axis say little.", "The remaining notes are on the crystal's structure and ground state.", "The crystal's relaxation moved far from the starting structure."]}, "run_times": {"this_property": ["r²SCAN single point with electric field gradients (44 atoms, 72 k-points): 42 s on 16 vCPUs (Intel Xeon).", "r²SCAN single point (44 atoms, 72 k-points): 90 s on 16 vCPUs (Intel Xeon).", "Together these used 35 vCPU-minutes."]}}